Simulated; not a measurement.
{"formula": "Co2(AsO4)(OH)", "space_group": "Pnnm", "property": "orbital make-up of the electronic states", "method": {"name": "r²SCAN+U (U = 2.3 eV on Co), with Löwdin's projections of the states", "program": "our DFT code", "known_error": "In our tests on eleven compounds of Cr to Ni, VASP's U, which acts on other orbitals than our DFT code's, gave the d states 1 to 9 points more of the valence edge, in one made the lowest empty state another band's, and moved the d states' centre up by up to 0.4 eV and the anion's p down by up to 0.6 in the five where those were compared, while another choice of orbitals often changes a share by 10 to 60% of itself."}, "notes": ["Our DFT code projects the states on free atoms' orbitals, made orthogonal by Löwdin's method, and our own script averages over energy, so counts and shares are approximate.", "A shell's centre is the mean energy of the middle 80% of its filled states, over all its element's atoms, and its marks are the means around their 10% and 90% points. Its count includes its share of the bonds, so a formally empty shell has one too.", "What a shell has below the lowest energy that is counted, as in the 2s bands of N, O and F, is left out, so its count can be short.", "Energies are from the valence-band top, and states are counted down to −12 eV, or −17 for As 4s. A shell may have gaps between its marks, so its centre is a mean and needn't be a level. Weight in a distant band can pull a mark far out, and the centre too.", "The U lowers the filled states of the shell that it acts on and raises the empty ones, so these figures depend on its size.", "The shares of the highest filled and the lowest empty state are means over any states that are degenerate with them. Those within 0.3 eV can differ, since a flatter band nearby can outweigh that state.", "The remaining notes are on the crystal's structure and ground state.", "In our tests on oxides, the gap in r²SCAN with a U missed measured ones by 0.5 eV on average, and was about as often too wide as too narrow.", "r²SCAN+U can choose the wrong magnetic order, or give one to a crystal that really has none."], "caution": "Some of these results are doubtful; see the notes after them.", "values": {"filled_shells": {"Co 3d": {"electrons_per_atom": 7.2, "centre_eV": -2.66, "lower_mark_eV": -5.6, "upper_mark_eV": -0.6}, "H 1s": {"electrons_per_atom": 0.3, "centre_eV": -6.56, "lower_mark_eV": -7.3, "upper_mark_eV": -3.7}, "As 4s": {"electrons_per_atom": 0.5, "centre_eV": -9.81, "lower_mark_eV": -10.1, "upper_mark_eV": -7.1}, "As 4p": {"electrons_per_atom": 1.2, "centre_eV": -6.02, "lower_mark_eV": -7.1, "upper_mark_eV": -3.1}, "O 2p": {"electrons_per_atom": 5.1, "centre_eV": -3.92, "lower_mark_eV": -7.1, "upper_mark_eV": -1.4}}, "shares_within_0.3_eV_of_the_valence_band_top_percent": {"Co 3d": 57, "O 2p": 41, "the rest": 2}, "shares_within_0.3_eV_of_the_conduction_band_bottom_percent": {"As 4s": 17, "O 2p": 12, "Co 3d": 9, "H 1s": 3, "As 4p": 1, "the rest": 58}, "shares_of_the_highest_filled_state_percent": {"Co 3d": 53, "O 2p": 46, "the rest": 1}, "shares_of_the_lowest_empty_state_percent": {"As 4s": 17, "O 2p": 10, "Co 3d": 5, "H 1s": 3, "As 4p": 1, "the rest": 64}}, "structure": {"cell": {"a": 8.326, "b": 8.546, "c": 6.091}, "sites": [["Co", "4e", 0, 0, 0.2457], ["Co", "4g", 0.1378, 0.3731, 0], ["H", "4g", 0.2157, 0.089, 0], ["As", "4g", 0.2483, 0.7464, 0], ["O", "4g", 0.1022, 0.6091, 0], ["O", "4g", 0.1074, 0.1294, 0], ["O", "4g", 0.4234, 0.6452, 0], ["O", "8h", 0.2291, 0.8636, 0.2229]], "relaxed_in": "r²SCAN+U (U = 2.3 eV on Co)", "starting_structure": "a measured one from the Crystallography Open Database"}, "ground_state": {"method": "r²SCAN+U", "program": "our DFT code", "energy_above_hull_meV_per_atom": 0, "magnetic_order": "antiferromagnetic"}, "notes_on_the_results": {"notes": ["The rest of the states lies in shells that aren't named, such as most elements' outer s, or in no orbital, as between the atoms. At the conduction-band bottom it is so large that the named shells are a poor description. Most metals' empty p shells aren't projected on, so their neighbours' counts and shares take in part of that weight.", "The remaining notes are on the crystal's structure and ground state.", "The electrons with a U may settle in several states, and this is the lowest that a search found in this cell."]}, "run_times": {"this_property": ["Our DFT code, r²SCAN+U single point with density of states (36 atoms, 36 k-points, 441-point k-mesh for the density of states, spin-polarised): 4.6 min on 16 vCPUs (AMD EPYC)."]}}